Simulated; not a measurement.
{"formula": "In2AsP", "space_group": "R3m", "property": "point defect", "of": {"defect": "As vacancy"}, "method": {"name": "r²SCAN+rVV10 supercell at one k-point, searched from several starting structures in PBEsol, corrected for its size, and set against HSE06's band edges", "program": "VASP 6.6.1, with our DFT code for the band edges and the permittivity, and pydefect 0.10.1 for the correction", "known_error": "Seven anion vacancies' levels were 0.6 eV from measured ones on average; formation energies were 0.5 eV off for Schottky and Frenkel pairs, nearly all in halides, and a like calculation of neutral oxygen vacancies was 0.8 eV off."}, "caution": "Some of these results are doubtful; see the notes after them.", "values": {"host_band_gap_eV": 0.83, "stable_charges": [1, 0, -1], "transition_levels": [{"charges": "+1/0", "above_valence_band_eV": 0.58, "below_conduction_band_eV": 0.25}, {"charges": "0/-1", "above_valence_band_eV": 0.62, "below_conduction_band_eV": 0.21}], "formation_energy_with_fermi_level_at_valence_band_top_eV": {"+3": 1.76, "+2": 2.03, "+1": 1.48, "0": 2.06, "-1": 2.68, "-2": 4.05}, "formation_energy_with_fermi_level_in_mid_gap_eV": 1.89, "growth_for_these_energies": {"favours_the_defect": "most", "chemical_potentials_from_elements_at_0_K_eV": {"As": -0.72}, "in_equilibrium_with": ["the phases into which the crystal would decompose, in its place", "elemental In", "solid InP from the Materials Project"]}, "opposite_growth": {"chemical_potentials_from_elements_at_0_K_eV": {"As": -0.01}, "in_equilibrium_with": ["the phases into which the crystal would decompose, in its place", "elemental P", "solid InAs from the Materials Project"], "adds_to_formation_energy_eV": 0.71}, "unpaired_electrons": {"+1": 0, "0": 1, "-1": 0}, "capture_of_a_carrier": {"charge_before": 0, "captures": "hole", "zero_phonon_line_eV": 0.58, "relaxation_energy_eV": 0.32, "mean_phonon_energy_meV": 12, "huang_rhys_factor": 26.4, "classical_barrier_to_nonradiative_capture_eV": 0.05, "emission_peak_if_radiative_eV": null, "emission_width_at_300_K_eV": null}}, "structure": {"cell": {"a": 4.23, "c": 20.728}, "sites": [["In", "3a", 0, 0, 0], ["In", "3a", 0, 0, 0.4955], ["As", "3a", 0, 0, 0.6224], ["P", "3a", 0, 0, 0.1231]], "relaxed_in": "r²SCAN+rVV10", "starting_structure": "a calculated one from the Alexandria database"}, "ground_state": {"method": "r²SCAN+rVV10", "program": "our DFT code", "energy_above_hull_meV_per_atom": 6, "magnetic_order": "none"}, "notes_on_the_results": {"notes": ["Charges from +3 to −3 were calculated, in a supercell of 48 atoms whose images lie 11.2 Å apart. There, at one mean-value k-point, away from Γ, VASP relaxed 19 defect structures with PBEsol, and then, with r²SCAN+rVV10, the best at each charge that the defect held. A relaxation stops, often at its first step in the second functional, once it is predicted to gain under 4 meV more in the first or 8 meV in the second, and that gain is counted. One that runs out of steps may have up to 50 meV left. The size correction (after Kumagai and Oba) uses a static permittivity of 13.9 to 14.0 by axis. Across a direct gap of only 0.54 eV that permittivity may be too large, and so the correction too small.", "Aligned by the mean electrostatic potential, HSE06's valence-band top lies 0.18 eV below r²SCAN+rVV10's, and its conduction-band bottom 0.14 eV above r²SCAN+rVV10's, whose gap is 0.51 eV with the supercell's settings. Unless it is said below, a deep level stays put while those edges move, so its depth changes by that edge's shift.", "At a charge of +1, its 4 nearest In (at first 2.61 Å away) move by up to 0.4 Å outwards and 0.5 Å inwards. At a charge of 0, with one unpaired electron and 46% of the atoms' spin on two In, its 4 nearest In (at first 2.61 Å away) move by up to 0.2 Å outwards and 0.7 Å inwards. At a charge of −1, its 4 nearest In (at first 2.61 Å away) move about 0.45 Å inwards.", "At a charge of +3 it or the atoms near it can rearrange, but the best such structure that was found misses being stable by 0.29 eV where it comes nearest: its 4 nearest In (at first 2.61 Å away) move about 0.45 Å outwards.", "These energies put the crystal 6 meV per atom above its competing phases of other formulas, which is within the functional's error, so it is taken as level with them, which narrows the chemical potentials' range or fixes them.", "At a charge of 0 the defect can capture a hole from the valence-band top, which frees 0.58 eV. The atoms then move, by 9.9 amu^½ Å in mass-weighted distance, and give 0.32 eV to phonons, so the emission peaks at 0.26 eV. Of that relaxation, 0.03 eV is the correction for the cell's size, mostly for the ions' polarisation beyond it. The motion and its forces are only those within the cell. By the forces that set off that motion, the phonons' mean energy is 12 meV, and so the Huang–Rhys factor is 26. That makes the band 0.15 eV wide at half its height in the cold, and 0.31 eV at 300 K. The two states' parabolas cross 0.05 eV up, which is the classical barrier to capture without light. Any error in HSE06's gap passes into these energies. Stiff modes rule the phonons' mean energy, so the Huang–Rhys factor is a lower bound. By these energies so much of what the capture frees goes to phonons that it would hardly give light, so its peak and width are only for information. In our tests in GaN, this method's emission peaks were 0.15 to 0.9 eV too low.", "With the Fermi level at the valence-band top, the formation energy is 5.44 eV at a charge of −3. By these runs that charge is never stable, and in a larger cell the defect may not keep it.", "At a charge of +2, where it isn't stable, the last carriers may be the band's own, which only so small a cell holds near the defect. The charge 0 is stable by only 0.02 eV, which is within this method's error, so it may not be stable at all.", "Another form of this crystal is 4 meV per atom lower, so this one may be unstable to a distortion that this supercell can't hold.", "The remaining notes are on the crystal's structure and ground state.", "At its size, the gap in r²SCAN+rVV10 is typically 20 to 40% too narrow, by our tests, and can be under half the real one."]}, "run_times": {"this_property": ["Our DFT code, r²SCAN single point, 2 runs (4 atoms): 6 s (108 k-points) and 7 s (392 k-points) on 4 vCPUs (AMD EPYC).", "Our DFT code, r²SCAN single point with band energies, 5 runs (4 atoms): from 6 s (242 k-points, bands at 19 k-points) to 13 s (242 k-points, bands at 150 k-points) on 4 vCPUs (AMD EPYC), summing to 38 s.", "Our DFT code, HSE06 single point with band energies (4 atoms, 196 k-points, bands at 2 k-points): 26 s on 16 vCPUs (AMD EPYC).", "Our DFT code, r²SCAN DFPT Γ-point phonons, permittivity and Born charges with their ground state (4 atoms, 392 k-points, further k-points of its own for the field's response): 47 s on 16 vCPUs (AMD EPYC).", "pydefect, finite-size charge corrections, 24 runs: 2 to 3 s each on 4 vCPUs, summing to 62 s.", "Its runs, timed or not, include those on the perfect crystal, and any on an element, but not those behind its hull of competing phases."]}}